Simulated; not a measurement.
{"formula": "MoSeS", "space_group": "P-3m1", "property": "point defect", "of": {"defect": "Nb on Mo's site"}, "method": {"name": "DD-RSH-CAM supercell at one k-point, with the atoms held where r²SCAN+rVV10 left them after a search in PBEsol, and corrected for its size", "program": "VASP 6.6.1, with our DFT code for the band gap and the permittivities, and pydefect 0.10.1 for the correction", "known_error": "Four deep acceptors' levels were 0.4 to 1.2 eV deeper than measured."}, "notes": ["Charges from +1 to −1 were calculated, in a supercell of 54 atoms whose images lie 9.7 Å apart. There, at one mean-value k-point, away from Γ, VASP relaxed eleven defect structures with PBEsol, and then, with r²SCAN+rVV10, the best at each charge that the defect held. A relaxation stops, often at its first step in the second functional, once it is predicted to gain under 4 meV more in the first or 8 meV in the second, and that gain is counted. One that runs out of steps may have up to 50 meV left. The size correction (after Kumagai and Oba) uses a static permittivity of 6.3 to 15.8 by axis.", "Where Nb has a partly filled d or f shell, its levels are less sure, since its structures and spins come from semilocal functionals, and a hybrid too can misplace such a shell.", "Each charge's spin was chosen at a k-point that splits degenerate levels, and in PBEsol unless another came close there, so a higher one may be the true one. Only the nearest neighbours are listed, so longer bonds may be left out."], "caution": "Some of these results are doubtful; see the notes after them.", "structure": {"cell": {"a": 3.238, "c": 12.775}, "sites": [["Mo", "2d", "1/3", "2/3", 0.2401], ["Se", "2d", "1/3", "2/3", 0.6276], ["S", "2d", "1/3", "2/3", 0.8791]], "relaxed_in": "r²SCAN+rVV10", "starting_structure": "a calculated one from the Open Quantum Materials Database"}, "values": {"host_band_gap_eV": 1.24, "stable_charges": [0, -1], "transition_levels": [{"charges": "0/-1", "above_valence_band_eV": null, "below_conduction_band_eV": null}]}, "ground_state": {"method": "r²SCAN+rVV10", "program": "our DFT code", "energy_above_hull_meV_per_atom": 10, "magnetic_order": "none"}, "notes_on_the_results": {"notes": ["VASP then ran DD-RSH-CAM on three of the defect's structures and on the perfect cell, with the atoms held. Those are the states that were stable in r²SCAN or might become so, with any other spin that lay lowest in PBEsol but that neither of the two could hold, and the hybrid hasn't tested any other charge. The valence-band top is the perfect cell's highest level, moved by r²SCAN's step from its k-point to the true top, and the gap of 1.2 eV is DD-RSH-CAM's by our DFT code. DD-RSH-CAM's share of exact exchange falls from 100% at short range to 8% at long range, which is the inverse of the crystal's electronic permittivity, and is half way between at 0.4 Å. Where a band edge is made of d levels whose shell isn't full, DD-RSH-CAM's gap can be far too wide: by 1 to 3 eV in the monoxides from MnO to NiO (Liu et al., 2020, J. Phys.: Condens. Matter 32, 015502). In our tests it is 0.7 eV too wide in TiO₂, whose shell is empty, and in LiCoO₂, whose cobalt has no moment, it is 6.5 eV where HSE06 gives 4.2.", "A carrier is widely spread in the hybrid. In so small a cell its exchange with itself and the size correction then make its level too deep, so that isn't settled. In our tests such acceptors came out 0.15 to 0.35 eV deeper than measured.", "A charge of +1 isn't counted, since its last carriers are probably the band's own, which only so small a cell holds near the defect.", "As the Fermi level rises through the gap, the defect's charge seems to go from +1 to 0, then −1. (+1/0) isn't settled, and came out 0.09 eV above the valence-band top and 1.16 eV below the conduction-band bottom. (0/−1) isn't settled, and came out 0.23 eV above the valence-band top and 1.01 eV below the conduction-band bottom.", "Counting from the valence-band top, the study from r²SCAN+rVV10's energies, in HSE06's gap of 1.3 eV, has (0/−1) shallow, about 0.091 eV from the valence-band top by a hydrogen-like model.", "At a charge of +1, it has 3 S at 2.44 Å and 3 Se at 2.58 Å, where Mo had 3 S at 2.41 Å and 3 Se at 2.52 Å. At a charge of 0, with one unpaired electron and 52% of the atoms' spin on six Mo and one Nb, it has 3 S at 2.45 Å and 3 Se at 2.57 Å, where Mo had 3 S at 2.41 Å and 3 Se at 2.52 Å. At a charge of −1, it has 3 S at 2.46 Å and 3 Se at 2.57 Å, where Mo had 3 S at 2.41 Å and 3 Se at 2.52 Å.", "At a charge of +1 and 0 a carrier has a wide orbital, which in so small a cell gains up to 0.15 eV too much by exchange with itself, so it may be bound that much less.", "The remaining notes are on the crystal's structure and ground state.", "At its size, the gap in r²SCAN+rVV10 is typically 20 to 40% too narrow, by our tests, and can be under half the real one."]}, "run_times": {"this_property": ["Our DFT code, r²SCAN DFPT permittivity and Born charges with their ground state (6 atoms, 225 k-points, further k-points of its own for the field's response): 11 s on 16 vCPUs (AMD EPYC).", "Our DFT code, RPA@r²SCAN dielectric matrix at one q-point with its ground state (6 atoms, 9 k-points, 1,041 empty bands, 150 eV screening cutoff): 19 s on 16 vCPUs (Intel Xeon).", "Our DFT code, DD-RSH-CAM single point, 2 runs (6 atoms, 225 k-points): 33 to 36 s each on 16 vCPUs (AMD EPYC).", "Our DFT code, DD-RSH-CAM's screened stand-in single point with band energies (6 atoms, 225 k-points, bands at 1 k-point): 36 s on 16 vCPUs (AMD EPYC).", "Our DFT code, r²SCAN single point, 2 runs (6 atoms): 5 s (98 k-points) and 9 s (432 k-points) on 4 vCPUs.", "Our DFT code, r²SCAN single point with band energies, 3 runs (6 atoms, 225 k-points): from 5 s (bands at 21 k-points) to 13 s (bands at 179 k-points) on 4 vCPUs (AMD EPYC), summing to 26 s.", "Our DFT code, HSE06 single point with band energies (6 atoms, 225 k-points, bands at 1 k-point): 59 s on 16 vCPUs (AMD EPYC).", "Our DFT code, HSE06 single point (6 atoms, 225 k-points): 38 s on 16 vCPUs (AMD EPYC).", "Our DFT code, r²SCAN single point with band energies (6 atoms, 225 k-points, bands at 4 k-points): 6 s on 4 vCPUs (AMD EPYC).", "Our DFT code, r²SCAN DFPT Γ-point phonons, permittivity and Born charges with their ground state (6 atoms, 225 k-points, further k-points of its own for the field's response): 25 s on 16 vCPUs (AMD EPYC).", "pydefect, finite-size charge corrections, 13 runs: 2 s each on 4 vCPUs (Intel Xeon), summing to 26 s.", "Its runs, timed or not, include those on the perfect crystal, and the semilocal search for the defect's structures."]}}